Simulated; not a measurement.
{"material": "Sm on Ga₂AsSb(001)", "family": "semiconductors under one contact", "design": {"semiconductor": "Ga2AsSb", "face": "(001)", "contact": "Sm"}, "name": "Sm on Ga₂AsSb(001)", "semiconductor": "Ga2AsSb", "semiconductor_face": "(001)", "contact": "Sm", "contact_structure": "double hcp", "contact_space_group": "P6_3/mmc", "spin": "none, so any magnetic order is left out", "terminating_element": null, "segregated_element": null, "method": "Periodic cells of alternating semiconductor and contact, each with two interfaces and its own orientation of the contact, which takes the strain. The learned potential PET-MAD chose each cell's endings and arrangement. Our DFT code then relaxed all but the semiconductor's middle in r²SCAN (PAW, 480 eV). A barrier joins r²SCAN's Fermi level to the bulk's HSE06 band edges through the electrostatic potential in that middle, with spin–orbit coupling in the valence edge. It and the interface energy are means of the cell's two interfaces. The interface energy is against the bulk semiconductor and the strained contact, whose strain energy is the learned potential's, at the chemical potentials given, which are in the middle of any range that is left free, and against the pure element for any added atoms. That with no reservoir has each cell at the potentials that favour it least, of those that the two crystals allow with the difference between the two mixed elements held as given. A relaxation has settled once its forces are under 0.12 eV/Å and the next step promises under 0.03 eV, or once they are under 0.35 eV/Å and two steps have gained under 0.03 eV.", "check_against_measurements": {"summary": "The calculated electron barriers were compared with 84 published values, for cleanly laid metals and a few silicides on 16 semiconductors, and their difference between two semiconductors under one contact was 0.42 eV off (root mean square), or 0.38 eV without two partly finished cases. Diamond, SiC, GaN and ZnO were then set aside, as their barriers had been 0.6 to 1.2 eV off in separate checks of changing the contact, and on the other eleven it was 0.30 eV off, against 0.58 eV for predicting none, with barriers that were 0.16 eV too low on average, and nearly 0.4 eV on ZnS, ZnTe and CdTe. The difference between two contacts on one III–V crystal was worse than predicting none, and so was that between two nitrides or other such compounds on Si or Ge. On Ge, counting a later comparison, six of the seven contacts that were calculated under 0.35 eV measure 0.49 to 0.60. The ordered alloys, InAs, GaSb, AlSb, AlP, BP, BAs, BeTe, CdSe, the polar faces of CdS, compound contacts on any of these but Si and Ge, hole barriers, interface energies and the effect of changing the face are unchecked.", "properties": {"electron barrier": {"bar": "missed, with an error in a change of 0.42 eV, against a bar of 0.40 and 1.50 for predicting no change, once two partly finished cases are counted", "least_change_taken_as_resolved": "0.45 eV"}}, "failed": {"a barrier's change between two contacts on one III–V crystal": "an error in a change of 0.22 eV, against a bar of 0.40 and 0.17 for predicting no change", "a barrier's change between two nitrides or other such compounds on Si or Ge": "an error in a change of 0.36 eV, against a bar of 0.40 and 0.26 for predicting no change"}}, "known_limit": "Where our DFT code holds a lanthanide's 4f shell in the core, it uses pslibrary's PAW files with an added f projector. That projector was set by agreement with VASP, so a repeat in VASP isn't wholly independent.", "notes": ["arsenic's chemical potential is against its layers as r²SCAN relaxed them, which lie much further apart than in grey arsenic", "the 4f electrons of Sm are held in the core, as for a trivalent atom", "every interface is clean and at 0 K; the search lets the outer 3 to 4 Å of each crystal mix, which for a reactive metal can take up most or all of the contact, as that may be only 11 Å thick", "the search is short and can miss the lowest arrangement, and the barriers have no image lowering or band bending", "the k-mesh is shifted to leave out the zone's centre, so states at a band's very edge aren't sampled; a negative barrier means that the Fermi level lies in the band, and its size is rough", "VASP supplied the band edges' small steps from the k-mesh to the true extrema, and the spin–orbit shift", "the learned potential was given Y in place of Sm", "the two mixed elements' chemical potentials differ as the energies of formation of GaAs and GaSb do, or as nearly as the contact allows", "Ga₂AsSb is an ordered crystal, which stands for the alloy with equal parts", "a parent compound's calculated gap is 0.2 to 0.4 eV too narrow, so this crystal's is probably narrower than the real alloy's"], "caution": "Some of these results are doubtful; see the notes after them.", "electron_barrier_eV": -0.29, "hole_barrier_eV": 0.7, "hse06_band_gap_eV": 0.41, "interface_energy_J_per_m2": -3.1, "interface_energy_with_no_reservoir_J_per_m2": -2.98, "values_are": "means over the cells", "cells_without_a_result": 0, "barrier_standard_error_eV": 0.14, "barrier_standard_error_is": "from the 0.14 eV by which such a contact's cells usually scatter", "chemical_potentials_against_the_elements_eV": {"Ga": -0.2, "As": -0.63, "Sb": -0.2, "Sm": 0.0}, "cells": [{"contact_face": "(0001)", "contact_strains_percent": [-3.0, -6.7], "area_angstrom2": 52.3, "formula": "As12Ga23Sb15Sm31", "electron_barrier_eV": -0.29, "hole_barrier_eV": 0.7, "interface_energy_J_per_m2": -3.1, "k_mesh": [6, 4, 1], "largest_force_eV_per_angstrom": 0.056, "relaxation_settled": true, "thickest_mixed_layer_angstrom": 3.5, "contact_atoms": 31, "contact_atoms_over_3.6_angstrom_from_the_semiconductors": 10, "structure_from_the_learned_potential": {"lattice_angstrom": [[4.176, 4.176, 0.0], [-8.351, 4.176, 0.0], [5.336, -0.389, 41.303]], "species": ["Sm", "Sm", "Sm", "Sm", "Sm", "Sb", "Sb", "Sb", "Sm", "Sm", "Sm", "Sm", "Sm", "Sm", "Ga", "Ga", "Ga", "As", "As", "As", "Ga", "Ga", "Ga", "Sb", "Sb", "Sb", "Ga", "Ga", "Ga", "As", "As", "As", "Ga", "Ga", "Ga", "Sb", "Sb", "Sb", "Ga", "Ga", "Ga", "As", "As", "As", "Ga", "Ga", "Ga", "Sb", "Sb", "Sb", "Ga", "Ga", "Ga", "As", "As", "As", "Sm", "Sm", "Ga", "Ga", "Sm", "Sm", "Sm", "Sb", "Sb", "Sb", "Sm", "Sm", "Sm", "Sm", "Sm", "Sm", "Sm", "Sm", "Sm", "Sm", "Sm", "Sm", "Sm", "Sm", "Sm"], "cartesian_positions_angstrom": [[-5.162, 3.105, -15.305], [0.506, 1.465, -15.211], [1.521, 4.621, -15.191], [-1.903, 4.003, -15.139], [-4.304, 6.404, -15.13], [2.099, 2.147, -12.64], [-2.131, 6.218, -12.642], [-2.044, 2.096, -12.637], [-4.195, 4.161, -11.852], [-8.327, 4.18, -11.811], [-0.001, 4.195, -11.809], [-2.082, 2.095, -9.438], [-2.092, 6.266, -9.442], [2.091, 2.1, -9.436], [-4.182, 4.182, -8.981], [-8.345, 4.186, -8.943], [0.002, 4.186, -8.941], [-6.257, 4.181, -7.314], [2.091, 4.183, -7.306], [-2.093, 4.182, -7.315], [-2.087, 6.271, -5.88], [-6.263, 6.268, -5.878], [-2.088, 2.098, -5.878], [-4.176, 2.088, -4.326], [-4.176, 6.264, -4.326], [0.0, 2.088, -4.326], [-4.176, 4.176, -2.748], [0.0, 0.0, -2.748], [0.0, 4.176, -2.748], [-6.264, 4.176, -1.374], [2.088, 4.176, -1.374], [-2.088, 4.176, -1.374], [-2.088, 6.264, 0.0], [-6.264, 6.264, 0.0], [-2.088, 2.088, 0.0], [-4.176, 2.088, 1.579], [-4.176, 6.264, 1.579], [0.0, 2.088, 1.579], [-4.176, 4.176, 3.158], [0.0, 0.0, 3.158], [0.0, 4.176, 3.158], [-6.264, 4.176, 4.531], [2.088, 4.176, 4.531], [-2.088, 4.176, 4.531], [-2.092, 6.262, 5.89], [-6.266, 6.265, 5.897], [-2.09, 2.092, 5.89], [-0.004, 6.253, 7.494], [-4.176, 6.21, 7.508], [-0.005, 2.127, 7.508], [-8.36, 4.17, 9.012], [-4.248, 4.091, 9.126], [0.06, 4.244, 9.132], [-2.094, 4.16, 10.505], [-6.358, 4.217, 10.639], [2.163, 4.106, 10.643], [-4.19, 6.217, 11.409], [-0.009, 2.102, 11.421], [-1.206, 6.213, 11.812], [-2.997, 2.114, 11.831], [2.092, 4.236, 13.7], [-6.281, 4.09, 13.692], [-2.09, 4.165, 13.789], [-4.261, 6.207, 14.556], [0.072, 2.118, 14.578], [-4.184, 2.078, 14.946], [2.089, 2.108, 17.076], [-1.477, 1.309, 17.151], [-2.784, 7.065, 17.137], [-3.819, 3.961, 17.244], [-0.411, 4.394, 17.267], [-1.912, 3.175, 20.165], [1.467, 3.996, 20.165], [-4.389, 5.73, 20.14], [-1.03, 6.506, 20.124], [0.623, 0.701, 20.028], [-3.807, 3.758, 23.126], [-0.491, 4.631, 23.156], [2.06, 2.069, 23.142], [-2.993, 7.124, 23.108], [-1.3, 1.262, 23.12]]}, "structure_relaxed_in_r2scan": {"lattice_angstrom": [[4.176, 4.176, 0.0], [-8.351, 4.176, 0.0], [5.26, -0.37, 41.602]], "species": ["Sm", "Sm", "Sm", "Sm", "Sm", "Sb", "Sb", "Sb", "Sm", "Sm", "Sm", "Sm", "Sm", "Sm", "Ga", "Ga", "Ga", "As", "As", "As", "Ga", "Ga", "Ga", "Sb", "Sb", "Sb", "Ga", "Ga", "Ga", "As", "As", "As", "Ga", "Ga", "Ga", "Sb", "Sb", "Sb", "Ga", "Ga", "Ga", "As", "As", "As", "Ga", "Ga", "Ga", "Sb", "Sb", "Sb", "Ga", "Ga", "Ga", "As", "As", "As", "Sm", "Sm", "Ga", "Ga", "Sm", "Sm", "Sm", "Sb", "Sb", "Sb", "Sm", "Sm", "Sm", "Sm", "Sm", "Sm", "Sm", "Sm", "Sm", "Sm", "Sm", "Sm", "Sm", "Sm", "Sm"], "cartesian_positions_angstrom": [[-5.159, 3.124, -15.41], [0.516, 1.449, -15.399], [1.528, 4.626, -15.362], [-1.878, 4.002, -15.335], [-4.295, 6.41, -15.349], [2.111, 2.158, -12.78], [-2.171, 6.187, -12.764], [-2.054, 2.111, -12.755], [-4.229, 4.141, -11.854], [-8.317, 4.2, -11.839], [0.0, 4.203, -11.843], [-2.095, 2.09, -9.515], [-2.083, 6.269, -9.52], [2.083, 2.098, -9.521], [-4.178, 4.193, -8.916], [-8.348, 4.178, -8.906], [-0.004, 4.173, -8.912], [-6.26, 4.181, -7.286], [2.088, 4.181, -7.283], [-2.09, 4.182, -7.286], [-2.088, 6.268, -5.882], [-6.264, 6.269, -5.881], [-2.088, 2.094, -5.883], [-4.176, 2.088, -4.326], [-4.176, 6.264, -4.326], [0.0, 2.088, -4.326], [-4.176, 4.176, -2.748], [0.0, 0.0, -2.748], [0.0, 4.176, -2.748], [-6.264, 4.176, -1.374], [2.088, 4.176, -1.374], [-2.088, 4.176, -1.374], [-2.088, 6.264, 0.0], [-6.264, 6.264, 0.0], [-2.088, 2.088, 0.0], [-4.176, 2.088, 1.579], [-4.176, 6.264, 1.579], [0.0, 2.088, 1.579], [-4.176, 4.176, 3.158], [0.0, 0.0, 3.158], [0.0, 4.176, 3.158], [-6.264, 4.176, 4.531], [2.088, 4.176, 4.531], [-2.088, 4.176, 4.531], [-2.102, 6.257, 5.886], [-6.265, 6.263, 5.91], [-2.072, 2.095, 5.888], [-0.001, 6.26, 7.434], [-4.173, 6.203, 7.488], [-0.002, 2.146, 7.493], [-8.356, 4.171, 8.974], [-4.273, 4.072, 9.091], [0.091, 4.277, 9.101], [-2.093, 4.157, 10.461], [-6.325, 4.195, 10.6], [2.141, 4.131, 10.612], [-4.195, 6.234, 11.347], [0.006, 2.09, 11.349], [-1.198, 6.239, 11.705], [-3.003, 2.072, 11.74], [2.136, 4.21, 13.672], [-6.313, 4.095, 13.662], [-2.08, 4.166, 13.696], [-4.267, 6.147, 14.619], [0.085, 2.153, 14.618], [-4.164, 2.062, 14.894], [2.065, 2.108, 17.189], [-1.485, 1.32, 17.187], [-2.788, 7.074, 17.175], [-3.829, 3.951, 17.267], [-0.428, 4.399, 17.338], [-1.854, 3.195, 20.306], [1.52, 4.042, 20.305], [-4.364, 5.715, 20.244], [-1.012, 6.526, 20.248], [0.625, 0.724, 20.158], [-3.835, 3.801, 23.228], [-0.51, 4.657, 23.289], [2.018, 2.098, 23.297], [-3.026, 7.146, 23.207], [-1.322, 1.302, 23.257]]}}], "notes_on_the_results": {"notes": ["in cell 1 the two interfaces together are rich in the semiconductor's anions, as the search could choose among a face's endings and add atoms; a real contact with fewer to draw on could have another barrier", "at electron barriers under 0.19 eV the Fermi level is inside r²SCAN's own conduction band, whose electrons may hold the barrier up", "in its cell the two crystals have mixed, so the interface isn't abrupt: the barrier there is that of the mixed layer found, and not of the contact's own crystal and face, and the interface energy includes the heat of that reaction, as far as this thin cell and short search let it go", "the search could add or remove atoms at the chemical potentials given, as if from a reservoir, and the interface energy includes what that gained; had the two crystals been their only source, with pure elements left over or the alloy's proportions shifted, the same cells would give −2.98 J/m², or less if those elements reacted in turn", "along (001) this ordered alloy is a stack of pure planes, and the search tried only three of each face's four endings, so which parent compound's layer meets the contact, and a surplus of up to a plane, may come from that limit or from only a slight preference"]}, "run_times": ["structure search with the learned potential PET-MAD (81 atoms): 482 s on 16 vCPUs (Intel Xeon).", "r²SCAN relaxation in our DFT code (81 atoms): 118 s on 16 vCPUs (Intel Xeon).", "r²SCAN single point in our DFT code (81 atoms): 966 s on 16 vCPUs (Intel Xeon)."]}